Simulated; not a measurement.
{"formula": "C17H16N2", "space_group": "P-1", "property": "point defect", "of": {"defect": "Si on N's site", "site": ["N", "2i", 0.1676, 0.8679, 0.1912]}, "method": {"name": "r²SCAN+rVV10 supercell at one k-point, searched from several starting structures in PBEsol, corrected for its size, and set against HSE06's band edges", "program": "VASP 6.6.1, with our DFT code for the band edges and the permittivity, and pydefect 0.10.1 for the correction", "known_error": "Twenty-four acceptors' levels were 0.26 eV from measured ones on average, and mostly too deep; formation energies were 0.5 eV off for Schottky and Frenkel pairs, nearly all in halides, and a like calculation of neutral oxygen vacancies was 0.8 eV off."}, "notes": ["The remaining notes are on the crystal's structure and ground state.", "In a crystal of molecules, the gap in r²SCAN+rVV10 was typically 35 to 45% narrower than by G₀W₀ in our tests."], "caution": "Some of these results are doubtful; see the notes after them.", "structure": {"cell": {"a": 7.842, "b": 8.358, "c": 9.931, "alpha": 82.32, "beta": 89.11, "gamma": 79.53}, "sites": [["C", "2i", 0.0334, 0.3086, 0.4294], ["C", "2i", 0.0175, 0.754, 0.6836], ["C", "2i", 0.0449, 0.7225, 0.4459], ["C", "2i", 0.1475, 0.848, 0.6713], ["C", "2i", 0.1803, 0.2139, 0.9666], ["C", "2i", 0.1766, 0.8158, 0.4332], ["C", "2i", 0.1972, 0.3761, 0.9703], ["C", "2i", 0.2272, 0.8778, 0.5472], ["C", "2i", 0.2529, 0.9122, 0.0635], ["C", "2i", 0.2574, 0.8536, 0.3002], ["C", "2i", 0.2729, 0.0882, 0.0575], ["C", "2i", 0.3091, 0.4137, 0.0644], ["C", "2i", 0.3867, 0.1259, 0.152], ["C", "2i", 0.4061, 0.289, 0.1527], ["C", "2i", 0.4272, 0.2543, 0.6216], ["C", "2i", 0.4419, 0.8776, 0.3005], ["C", "2i", 0.4367, 0.4236, 0.6601], ["H", "2i", 0.0059, 0.6752, 0.357], ["H", "2i", 0.0454, 0.269, 0.2197], ["H", "2i", 0.0929, 0.1842, 0.8936], ["H", "2i", 0.1351, 0.3816, 0.42], ["H", "2i", 0.1238, 0.4732, 0.8994], ["H", "2i", 0.1869, 0.9009, 0.7569], ["H", "2i", 0.1715, 0.8971, 0.9796], ["H", "2i", 0.3268, 0.9532, 0.5389], ["H", "2i", 0.3223, 0.5402, 0.0673], ["H", "2i", 0.2998, 0.2226, 0.6435], ["H", "2i", 0.3355, 0.5173, 0.6078], ["H", "2i", 0.3805, 0.8334, 0.0564], ["H", "2i", 0.4188, 0.4244, 0.7693], ["H", "2i", 0.4379, 0.542, 0.3667], ["H", "2i", 0.4488, 0.2552, 0.5122], ["H", "2i", 0.4976, 0.3145, 0.2241], ["N", "2i", 0.1676, 0.8679, 0.1912], ["N", "2i", 0.4936, 0.0045, 0.2375]], "relaxed_in": "r²SCAN+rVV10", "starting_structure": "a measured one from the Crystallography Open Database"}, "values": {"host_band_gap_eV": 3.58, "stable_charges": [1, 0, -1], "transition_levels": [{"charges": "+1/0", "above_valence_band_eV": 0.54, "below_conduction_band_eV": 3.04}, {"charges": "0/-1", "above_valence_band_eV": 2.35, "below_conduction_band_eV": 1.23}], "formation_energy_with_fermi_level_at_valence_band_top_eV": {"+1": 4.08, "0": 4.62, "-1": 6.97}, "formation_energy_with_fermi_level_in_mid_gap_eV": 4.62, "growth_for_these_energies": {"chemical_potentials_from_elements_at_0_K_eV": {"Si": -2.52, "N": -0.49}, "in_equilibrium_with": ["the phases into which the crystal would decompose, in its place", "elemental C", "solid CH₄ from the Materials Project", "solid NH₃ from the Materials Project", "solid Si₂N₃H from Alexandria"]}, "unpaired_electrons": {"+1": 0, "0": 1, "-1": 0}, "capture_of_a_carrier": {"charge_before": -1, "captures": "hole", "zero_phonon_line_eV": 2.35, "relaxation_energy_eV": 0.22, "mean_phonon_energy_meV": 88, "huang_rhys_factor": null, "classical_barrier_to_nonradiative_capture_eV": 5.25, "emission_peak_if_radiative_eV": 2.13, "emission_width_at_300_K_eV": 0.34}}, "ground_state": {"method": "r²SCAN+rVV10", "program": "our DFT code", "energy_above_hull_meV_per_atom": 181, "magnetic_order": "none"}, "notes_on_the_results": {"notes": ["Charges from +1 to −1 were calculated, in a supercell of 140 atoms whose images lie 10.4 Å apart. There, at one mean-value k-point, away from Γ, VASP relaxed ten defect structures with PBEsol, and then, with r²SCAN+rVV10, the best at each charge that the defect held. A relaxation stops, often at its first step in the second functional, once it is predicted to gain under 4 meV more in the first or 8 meV in the second, and that gain is counted. One that runs out of steps may have up to 50 meV left. The size correction (after Kumagai and Oba) uses a static permittivity of 2.7 to 3.6 by axis. Of two sites it is on the one that is lowest at a charge of −1, by 0.52 eV in PBEsol. Its other charges were started only there, and on another site its levels may differ.", "Aligned by the mean electrostatic potential, HSE06's valence-band top lies 0.50 eV below r²SCAN+rVV10's, and its conduction-band bottom 0.46 eV above r²SCAN+rVV10's, whose gap is 2.62 eV with the supercell's settings. Unless it is said below, a deep level stays put while those edges move, so its depth changes by that edge's shift.", "At a charge of −1, it has 2 C at 1.81 to 1.92 Å, where N had 2 C at 1.28 to 1.46 Å, and lies 0.4 Å off the site, and 3 H atoms have moved 0.7 to 0.8 Å off their sites. At a charge of 0, with one unpaired electron, it has 2 C at 1.85 to 1.89 Å, where N had 2 C at 1.28 to 1.46 Å, and lies 0.5 Å off the site, and one H atom has moved 0.8 Å away from the defect's site. At a charge of +1, it has 2 C at 1.79 to 1.90 Å, where N had 2 C at 1.28 to 1.46 Å, and lies 0.8 Å off the site.", "By these energies the crystal can't form from H₂ and N₂ at 1000 K and 1 bar (−0.71 eV for H and −1.03 eV for N), so, of the growths that its competing phases allow, the one that needs the least of those gases is taken, whether or not it is the best. These energies put the crystal 181 meV per atom above its competing phases of other formulas, so it is taken as level with them, which narrows the chemical potentials' range or fixes them.", "At a charge of −1 the defect can capture a hole from the valence-band top, which frees 2.35 eV. The atoms then move, by 2.3 amu^½ Å in mass-weighted distance, and give 0.22 eV to phonons, so the emission peaks at 2.13 eV. Of that relaxation, 0.03 eV is the correction for the cell's size, mostly for the ions' polarisation beyond it. The motion and its forces are only those within the cell. By the forces that set off that motion, the phonons' mean energy is 88 meV, and so the Huang–Rhys factor is 2.5. That makes the band 0.32 eV wide at half its height in the cold, and 0.34 eV at 300 K. The two states' parabolas cross 5.3 eV up, which is the classical barrier to capture without light. Any error in HSE06's gap passes into these energies. Stiff modes rule the phonons' mean energy, and far softer ones the atoms' motion, so that Huang–Rhys factor can't be trusted. The hole is taken from its band's edge, though by this method it first traps itself in this crystal, by perhaps 0.18 eV, which would lower the zero-phonon line by as much. In our tests in GaN, this method's emission peaks were 0.15 to 0.9 eV too low.", "No growth is in equilibrium with so unstable a crystal. Its own atoms' chemical potentials are on average 0.18 eV higher than those that are used, and one element's may be many times that, which would shift the formation energies, but not the levels. The supercell's shape and volume were held, and the strain around this Si reaches its images, so the formation energies may be too high or too low.", "Only the nearest neighbours are listed, so longer bonds may be left out. HSE06 often makes so wide a gap too narrow, by a few tenths of an eV or, in the widest, by over 2 eV, so levels may lie further from one edge or both than is given, and one just inside the true gap may be missed. The edges' error also passes into the formation energies of charged states, and of those with a shallow or localised carrier.", "The remaining notes are on the crystal's structure and ground state.", "Its volume ends 7% smaller than in the measured structure from which it began. The calculation leaves out thermal and zero-point expansion."]}, "run_times": {"this_property": ["Our DFT code, r²SCAN single point, 2 runs (70 atoms): 6 s (18 k-points) and 14 s (64 k-points) on 16 vCPUs (AMD EPYC).", "Our DFT code, r²SCAN single point with band energies, 3 runs (70 atoms): from 12 s (18 k-points, bands at 44 k-points) to 29 s (40 k-points, bands at 4 k-points) on 16 vCPUs, summing to 58 s.", "Our DFT code, HSE06 single point with band energies (70 atoms, 18 k-points, bands at 2 k-points): 5.7 min on 32 vCPUs (Intel Xeon).", "Our DFT code, r²SCAN DFPT Γ-point phonons, permittivity and Born charges with their ground state (70 atoms, 32 k-points, further k-points of its own for the field's response): 5.3 min on 16 vCPUs (Intel Xeon).", "pydefect, finite-size charge corrections, 10 runs: 2 to 3 s each on 4 vCPUs, summing to 23 s.", "Its runs, timed or not, include those on the perfect crystal, and any on an element, but not those behind its hull of competing phases."]}}